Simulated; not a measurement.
{"film": "amorphous In₂O₃ (in cells of 150 atoms)", "defect": "an oxygen vacancy", "series": "Oxygen vacancies in amorphous In₂O₃ (in cells of 150 atoms), from site to site", "method": "Plane-wave PAW DFT in our DFT code, at the one k-point (¼, ¼, ¼) and at the film's own fixed lattice. r²SCAN found the structures, with the middle of a smooth cutoff at 330 eV in the searches and then at 540 eV. HSE06, DD-PBE0 and HISS are single points at those structures, at 510 eV. DD-PBE0 has 1/ε∞ = 0.238 of exact exchange, by the film's calculated ε∞, and HISS is a double range-separated hybrid. An even number of electrons was relaxed without spin, and then tested for a lower magnetic state in r²SCAN, but in the hybrids only at saddles with a narrow gap. \"HSE06, relaxed\" is no single point, but has each structure converged again in HSE06. At each charge DFT relaxed starting structures about the site, and for a full shell that stayed there a learned potential proposed more. The lowest form at the site was taken, which needn't be the lowest in the cell. Where hops were searched, it then settled, step by step, into any lower minimum that it reaches with its electrons kept, either over less than 0.2 eV or, if that minimum is no hop away, by a way no higher than its lowest hop. Values are for the settled form unless they say otherwise. A vacancy lies at that O site of the perfect film which is left over when all O are matched to those by the least movement, so it can move while trapped electrons stay on some of the same metals. An ionised one often settles at another site, and its main level then includes that move. Annealing, which wasn't done, would let an ionised one find lower sites and the glass close up further about it, and so raise its levels. Where no other start held two electrons, some moved metals or an O by 1 to 3 Å to make room for them, and how fast such a form arises is unknown. A formation energy has the Fermi level at the conduction edge, counts O from ½O₂ and H from ½H₂ at rest, and has Kumagai and Oba's correction for a charge's images. A level (q/q′) is the Fermi level at which those charges tie. Levels are counted from the same method's conduction edge in the perfect cell, with its atoms at rest, so a negative one is in the gap and a positive one in the band. That edge is at Γ, from a 2×2×2 mesh. Electrons that spread over more than a quarter of the atoms are the band's, and give no value. Atoms' shares and charges, lengths and harmonic wavenumbers are r²SCAN's. A free energy adds the ideal gas and three modes for each atom that comes or goes, and no other change in the film's vibrations or edges. To see whether the glass itself had relaxed, each full shell's form was undone, with any missing O put back in the best of up to 25 holes. A form one hop away wasn't, and may include such a gain. It's the end of one of the lowest few hops, and others may end lower. A metal counts as bonded to O and to H within 2.65 and 2.45 Å for In. A bond to O is broken or made if it passes that by 0.15 Å on both sides. Coordinates are in Å from the O, the vacant site, the H or the middle of two H.", "film's_making": "The film is modelled by 6 cubic and periodic cells of 150 atoms, with no surface and no hydrogen of their own. They're fully oxidised (In at +3), so no cation dopes them, and they have no carriers. A learned potential cooled each from a melt, at 30 K/ps from 1,900 to 700 K, at no pressure. 6 more of this film's cells were dropped for beginning to crystallise. r²SCAN relaxed the cells to zero pressure, though a cube keeps a shear stress, mostly of 1 to 2 GPa, and aged them: it put a vacancy (neutral, and +2) or a proton at each O, or a hydride beside each metal atom, relaxed, undid that and relaxed again, and kept forms that were over 0.04 eV lower with no O–O or metal–metal bond. A wider search can still find lower ones. A sputtered or ALD film isn't made so, and its structure may differ.", "known_errors": "A random sample of defects was repeated, across some tens of amorphous oxides of In or Sn with various other cations. At the same structures, 34 r²SCAN levels differed in VASP by 0.03 eV, and 70 formation energies by 0.05 (root mean squares; 2 and 4% of the gap). From each method's conduction edge, 136 levels lay on average 0.53 eV higher in r²SCAN than in the RPA with G₀W₀'s edge, and 0.38 higher in HSE06 (20 and 14% of G₀W₀'s gap). DD-PBE0's and HISS's differed from the RPA's by 2 and 4% of it (root mean squares), though their gaps are 19 and 23% wider. None of those was a one-electron level, or that of a hydroxyl's own search. The following tests are of the same methods in amorphous In–Ga–Zn oxides, and not in this film. At 34 sites r²SCAN's search was repeated with twice the effort and another seed. Of their 60 forms, 49 kept their energy within 0.05 eV. Seven came out lower, by up to 0.4 eV (about 30% of r²SCAN's gap), and four higher, by up to 0.75. Forms in five compositions were relaxed again in cells eight times as large, in r²SCAN at the lower cutoff and with no new search. Some bare vacancies then gave their electrons to the band, and fell by 0.4 to 1.5 eV (30% of r²SCAN's gap or more), so the small cell can hold forms that a film wouldn't. They were all three neutral ones whose filled level lay within 0.3 eV of the conduction edge, three of 13 from there to 0.7, and seven of nine at +1 within 0.6, but none of 13 deeper forms. With electrons kept at the defect, 39 levels moved by 0.05 eV (root mean square; 4% of that gap), and 81 formation energies by 0.06, but 20 others, in which more than five atoms move over 0.5 Å, by 0.18 (15%). Where the ionised vacancy barely stays at its site, how far it settles depends on the search. ", "lab_check": "Nothing that this method gives for defects in this film has been checked against measurements. Against six measured amorphous oxides with Sn or Mg, HSE06's gaps were on average 31% too narrow, and HISS's and DD-PBE0's 12 and 15% off (root mean squares). What follows is of the same method in oxides of In, Ga and Zn alone. We found no measured thermodynamic level or formation energy of this defect in an amorphous film, so those and their trends with composition are unchecked. In crystalline ZnO, each method makes the vacancy deep, with no stable +1 charge, as is observed. Its filled level's depth there was 32% (1.0 eV) less than its absorption peak's energy in HSE06, which misses our bar of 0.8 eV, and 9 to 11% less in DD-PBE0 and HISS. With no bar set, 53 neutral vacancies' filled levels in amorphous InGaZnO₄ were compared with the mean optical depths of states in two sorts of transistor, which were put down to vacancies only by comparison with DFT. On average HSE06's were 17 and 31% too shallow, DD-PBE0's 36 and 13% too deep, and HISS's within 15%. HSE06's gap of amorphous InGaZnO₄ is 21% under measured ones, and DD-PBE0's and HISS's are 8 to 9% over.", "cell": {"atoms": "In60 O90", "side_Å": 12.49, "film's_density_g/cm³": 7.01}, "site": "cell 5, site 132 (In3), an O that was chosen at random, apart from its cell's others", "that_O_in_the_perfect_film": {"its_metals_(and_how_many_O_each_has)": "In at 2.07 Å (5 O), In at 2.13 Å (6 O), In at 2.15 Å (5 O)", "Bader_charge_e": -1.29, "electron's_potential_energy_over_the_mean_at_O_eV": 0.62, "atoms_within_3.5_Å_xyz": "O 0.00 0.00 0.00; In -1.80 -0.97 -0.32; In 1.63 -1.01 0.93; In 0.47 2.00 0.63; O 1.89 0.91 1.88; O -2.49 0.05 1.42; O 0.79 -2.81 -0.31; O 1.67 2.39 -0.93; O 0.43 -1.11 2.83; O 2.92 -0.84 -0.73; O 0.75 -0.29 -3.11; O -2.77 0.38 -1.68; O -1.28 3.01 -0.02; In 1.80 -1.84 -2.14; O -1.62 -2.23 -1.95"}, "cell's_gap_eV": {"r²SCAN": 0.99, "HSE06": 1.89, "DD-PBE0": 2.47, "HISS": 2.83, "HSE06, relaxed": 1.95}, "calculated_static_permittivity_in_the_correction": 16.6, "charges": [{"charge": "+2", "starting_structures": "28, of which 1 went to another place or bonding", "film's_change": {"furthest_move": "O by 0.87 Å", "move_over_0.5_Å": "2 O and 1 In", "bonds_broken": "1 In–O", "bonds_made": "3 In–O"}, "atoms_within_3.5_Å_xyz": "O 0.41 -2.11 -0.03; In -1.73 -1.28 -0.31; In 1.84 -0.90 1.04; O -2.19 -0.03 1.31; O 1.73 1.87 -0.84; O 1.88 0.98 1.88; In 0.92 2.70 0.83; O -2.60 0.24 -1.60; O 0.49 -1.08 2.83; O 0.73 -0.31 -3.07; O 2.97 -0.96 -0.71; O -1.08 3.02 -0.04; In 1.81 -1.83 -2.15", "formation_energy_eV": {"r²SCAN": 1.09, "HSE06": 1.12, "DD-PBE0": 1.64, "HISS": 2.25, "HSE06, relaxed": 1.16}, "of_which_the_images'_correction_in_r²SCAN_eV": 0.31}, {"charge": "+1", "starting_structures": "5, of which 5 gave electrons to the conduction band", "no_form": "r²SCAN found none here, and the hybrids weren't tried."}, {"charge": "0", "starting_structures": "61, of which 43 gave electrons to the conduction band and 5 went to another place or bonding", "trapped_electrons": {"of_the_highest_filled_level": "In with 3 O has 22% (and gains 0.72 e), In with 4 O has 14% (and gains 0.40 e)", "closest_of_those_metals": "In–In at 2.98 Å, against 3.65 in the perfect film"}, "film's_change": {"furthest_move": "In by 1.06 Å", "move_over_0.5_Å": "3 In and 1 O", "bonds_broken": "2 In–O", "bonds_made": "3 In–O"}, "atoms_within_3.5_Å_xyz": "In 1.15 -0.26 0.28; In -1.68 -0.98 -0.33; O 1.62 1.84 -0.81; O 1.77 1.06 1.81; O -2.41 0.09 1.38; O 0.47 -1.10 2.77; O 0.86 -2.90 -0.49; In 0.87 2.83 0.84; O 2.87 -0.81 -0.78; O 0.73 -0.32 -3.08; O -2.74 0.37 -1.65; O -1.12 3.07 -0.06; O -1.65 -2.25 -1.98; In 1.85 -1.90 -2.22", "trapped_electrons'_Kohn–Sham_level_eV": {"r²SCAN": -0.29, "HSE06": -0.79, "DD-PBE0": -1.35, "HISS": -1.32, "HSE06, relaxed": -0.97}, "formation_energy_eV": {"r²SCAN": 3.1, "HSE06": 2.78, "DD-PBE0": 2.79, "HISS": 3.17, "HSE06, relaxed": 2.77}}], "level_(+2/0)_from_the_conduction_edge_eV": {"r²SCAN": 1.01, "HSE06": 0.83, "DD-PBE0": 0.58, "HISS": 0.46, "HSE06, relaxed": 0.8}, "stable_charge_at_the_conduction_edge,_before_any_hop": {"r²SCAN": "+2", "HSE06": "+2", "DD-PBE0": "+2", "HISS": "+2", "HSE06, relaxed": "+2"}, "those_methods_agree_on_it": true, "notes": ["At charge 0, in r²SCAN, the highest filled level lies over the conduction edge or within 0.3 eV of it, so in a larger cell the band may take its electrons.", "At charge 0, r²SCAN's search found a way under 0.2 eV high on which it gives electrons to the conduction band.", "At charge 0, the first starts gave no form, so further ones moved metals or an O by 1 to 3 Å, and how fast this one arises is unknown."], "note_on_the_runs": "A run of rough relaxations has up to four, with the time of all and the steps of the longest.", "run_times": ["rough r²SCAN relaxations of a search, in our DFT code, 39 runs (149 to 150 atoms): 38 to 2,675 s each on 4 vCPUs (AMD EPYC, Intel Xeon).", "relaxations with a learned potential, and not DFT, 2 runs (149 atoms): 8 s each on one shared H100.", "r²SCAN relaxation and single point, in our DFT code, 3 runs (149 to 150 atoms): 117 to 450 s each on 8 vCPUs (AMD EPYC, Intel Xeon).", "single points in HSE06, DD-PBE0, HISS, with the search for lower states, in our DFT code, 2 runs (149 atoms): 612 to 931 s each on 16 vCPUs (AMD EPYC, Intel Xeon).", "HSE06 relaxation and single point, in our DFT code, 2 runs (149 atoms): 579 to 615 s each on 16 vCPUs (Intel Xeon).", "the molecule O₂ in each method, in our DFT code (2 atoms): 202 s on 8 vCPUs (AMD EPYC).", "r²SCAN force constants by finite differences, in our DFT code (150 atoms): 177 s on 8 vCPUs (Intel Xeon).", "single points in HSE06, DD-PBE0, HISS, with the search for lower states, in our DFT code (150 atoms): 38 s on one H100.", "HSE06 relaxation and single point, in our DFT code (150 atoms): 22 s on one H100.", "single points in r²SCAN, HSE06, DD-PBE0, HISS, with the search for lower states, in our DFT code (150 atoms): 1,859 s on 32 vCPUs (AMD EPYC).", "single points in HSE06, with the search for lower states, in our DFT code (150 atoms): 947 s on 32 vCPUs (AMD EPYC)."]}